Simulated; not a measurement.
{"formula": "CsPbAsBr6", "space_group": "P312", "property": "refractive index and optical absorption", "method": {"name": "r²SCAN+rVV10 by independent particles, moved to HSE06's gap, without excitons, local fields, phonons or spin–orbit coupling", "program": "dft", "known_error": "In our tests on 54 crystals with direct gaps over 1.2 eV, it missed the refractive index measured below the gap by 3% on average, while Abbe numbers were about a quarter too high, and absorption near the edge was often only half the measured."}, "notes": ["If p, d or f levels of Pb form a band edge, spin–orbit coupling mixes them, which can brighten a weak or forbidden transition, though not one that parity forbids.", "The onsets share the error of HSE06's gap. In our tests on ten halides of Tl or Pb, HSE06 without spin–orbit coupling missed the measured gap by 0.3 eV on average, either way.", "In our tests on five halides of Tl or Pb, HSE06's gap with the coupling was 0.4 to 1.0 eV narrower than the measured one.", "The remaining notes are on the crystal's structure and ground state.", "Without spin–orbit coupling, the gap in r²SCAN+rVV10 of a halide of Tl or Pb is typically about 10% too narrow.", "With spin–orbit coupling a gap in r²SCAN+rVV10 is usually too narrow, so it needn't be nearer the real one than the gap without."], "caution": "Some of these results are doubtful; see the notes after them.", "structure": {"cell": {"a": 7.371, "c": 7.761}, "sites": [["Cs", "1a", 0, 0, 0], ["Pb", "1d", "1/3", "2/3", 0.5], ["As", "1f", "2/3", "1/3", 0.5], ["Br", "6l", 0.3856, 0.0368, 0.7059]], "relaxed_in": "r²SCAN+rVV10", "starting_structure": "a guess, made by putting other elements into a known structure and scaling its cell"}, "values": {"refractive_index_at_long_wavelengths": 2.04, "electronic_permittivity": 4.18, "refractive_index_at_589_nm": 2.16, "refractive_index_at_589_nm_by_polarisation": {"across c": 2.18, "along c": 2.13}, "birefringence_at_long_wavelengths": 0.036, "birefringence_at_589_nm": 0.048, "abbe_number": 12, "onset_of_direct_absorption_at_1_per_μm_eV": 3.72, "onset_above_band_gap_eV": 0.12, "onset_of_direct_absorption_at_10_per_μm_eV": 3.88, "direct_absorption_at_589_nm_per_μm": 0, "efficiency_of_an_ideal_solar_cell_0.5_μm_thick_by_direct_absorption_percent": 0.5}, "ground_state": {"method": "r²SCAN+rVV10", "program": "dft", "energy_above_hull_meV_per_atom": 99, "magnetic_order": "none"}, "notes_on_the_results": {"notes": ["Every transition is moved up by 0.51 eV, which makes the least direct gap 3.64 eV, as in HSE06. The band gap in HSE06 is 3.60 eV, and without phonons nothing is absorbed between the two.", "The transition across r²SCAN+rVV10's least direct gap, at A, is weak: its Kane energy 2|p|²/m is 0.19 eV, as a mean over polarisations (0.00 across c and 0.56 along c). The first transition at that point whose mean Kane energy is 1 eV or more lies 0.07 eV higher.", "The polarisations' onsets lie close together: their spread, from where one reaches 1 per μm to where all do, is 0.06 eV.", "Up to 11 eV, the mean ε₂, smoothed by 0.1 eV, has peaks of 7.8 at 4.3 eV, 13 at 5.5 eV, 4.2 at 6.3 eV and 3.4 at 10.2 eV.", "Spin–orbit coupling, which is left out, narrows the least direct gap by 0.23 eV, and may move the onsets by as much."]}, "run_times": {"this_property": ["HSE06 single point with band energies (9 atoms, 3×3×3 k-mesh, bands at 4 k-points): 27 s on 16 vCPUs (Intel Xeon).", "r²SCAN+rVV10 single point with independent-particle optics (9 atoms, 4×4×4 k-mesh, 101 bands, k·p interpolation between the k-points): 53 s on 4 vCPUs (Intel Xeon).", "r²SCAN+rVV10 single point with independent-particle optics (9 atoms, 4×4×4 k-mesh, 1 k-point for the optics, 24 empty bands): 34 s on 4 vCPUs (Intel Xeon).", "Together these used 13 vCPU-minutes."]}}